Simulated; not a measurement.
{"formula": "C13H11ClCuN3", "space_group": "Cmc2_1", "property": "point defect", "of": {"defect": "H vacancy", "site": ["H", "8b", 0.0964, 0.1861, 0.5489]}, "method": {"name": "HSE06 supercell at one k-point, with the atoms held where r²SCAN+rVV10 left them after a search in PBEsol, and corrected for its size", "program": "VASP 6.6.1, with our DFT code for the band gap and the permittivities, and pydefect 0.10.1 for the correction"}, "notes": ["Each charge's spin was chosen at a k-point that splits degenerate levels, and in PBEsol unless another came close there, so a higher one may be the true one.", "The study in r²SCAN has these doubts, which the hybrid hasn't tested. A second hole may bond the N that has lost its H to a neighbouring anion, and the search began from few such forms, if any. In our runs in r²SCAN, over fifteen H vacancies on O or N relaxed to such a bond, and most of those were positive up to 1 or 2 eV above the valence-band top. So here a stable positive charge may be missing, or its level too low.", "The remaining notes are on the crystal's structure and ground state.", "r²SCAN binds monovalent Cu in halides too weakly against divalent Cu and the metal, by 0.3 to 0.5 eV for each Cu atom in our tests against measurement. So it makes the real CuCl, CuBr and CuI unstable, and halides with less Cu too stable.", "r²SCAN+rVV10 puts Cu's and Ag's filled d levels too high, so such a compound's gap is typically 0.6 to 1.1 eV too narrow, and can close."], "caution": "Some of these results are doubtful; see the notes after them.", "values": {"host_band_gap_eV": 2.47, "stable_charges": [0, -1], "further_charges_may_be_stable": true, "transition_levels": [{"charges": "0/-1", "above_valence_band_eV": 1.45, "below_conduction_band_eV": 1.02}]}, "structure": {"cell": {"a": 13.833, "b": 11.519, "c": 7.121}, "sites": [["Cu", "4a", 0, 0.1105, 0.0022], ["C", "4a", 0, 0.4906, 0.2332], ["C", "8b", 0.0852, 0.3202, 0.1176], ["C", "8b", 0.0874, 0.4351, 0.196], ["C", "8b", 0.1724, 0.263, 0.0785], ["C", "8b", 0.1789, 0.4867, 0.2321], ["C", "8b", 0.2371, 0.0699, 0.6915], ["C", "8b", 0.2392, 0.1837, 0.6115], ["N", "4a", 0, 0.2661, 0.0797], ["N", "8b", 0.1537, 0.2384, 0.5751], ["H", "4a", 0, 0.4219, 0.7903], ["H", "8b", 0.0964, 0.1861, 0.5489], ["H", "8b", 0.157, 0.3093, 0.4917], ["H", "8b", 0.1699, 0.1766, 0.0172], ["H", "8b", 0.1676, 0.0297, 0.7197], ["H", "8b", 0.1805, 0.4268, 0.7925], ["Cl", "4a", 0, 0.054, 0.3749]], "relaxed_in": "r²SCAN+rVV10", "starting_structure": "a measured one from the Crystallography Open Database"}, "ground_state": {"method": "r²SCAN+rVV10", "program": "our DFT code", "energy_above_hull_meV_per_atom": 166, "magnetic_order": "none"}, "notes_on_the_results": {"notes": ["Charges from +3 to −1 were calculated, in a supercell of 116 atoms whose images lie 11.5 Å apart. There, at one mean-value k-point, away from Γ, VASP relaxed eleven defect structures with PBEsol, and then, with r²SCAN+rVV10, the best at each charge that the defect held. A relaxation stops, often at its first step in the second functional, once it is predicted to gain under 4 meV more in the first or 8 meV in the second, and that gain is counted. One that runs out of steps may have up to 50 meV left. The size correction (after Kumagai and Oba) uses a static permittivity of 3.7 to 7.7 by axis. Of three sites it is on the one that is lowest at a charge of +1, by 0.02 and 0.94 eV in PBEsol. Its other charges were started only there, and on another site its levels may differ. Of the six sites that H has, only three were calculated.", "VASP then ran HSE06 on three of the defect's structures and on the perfect cell, with the atoms held. Those are the states that were stable in r²SCAN or might become so, and the hybrid hasn't tested any other charge. The valence-band top is the perfect cell's highest level, moved by r²SCAN's step from its k-point to the true top, and the gap of 2.5 eV is HSE06's by our DFT code.", "A carrier is widely spread in the hybrid. In so small a cell its exchange with itself and the size correction then make its level too deep, so that isn't settled.", "A charge of +1 isn't counted, since its last carriers are probably the band's own, which only so small a cell holds near the defect.", "As the Fermi level rises through the gap, the defect's charge seems to go from +1 to 0, then −1. (+1/0) isn't settled, and came out 0.14 eV above the valence-band top and 2.34 eV below the conduction-band bottom. (0/−1) lies 1.45 eV above the valence-band top and 1.02 eV below the conduction-band bottom.", "Counting from the valence-band top, the study from r²SCAN+rVV10's energies, in the same gap, has (0/−1) at 0.75 eV.", "At a charge of +1, with two unpaired electrons and 48% of the atoms' spin on one N, two Cu and one C, its nearest N (at first 1.01 Å away) moves about 0.05 Å outwards. At a charge of 0, with one unpaired electron and 46% of the atoms' spin on one N and one C, its nearest N (at first 1.01 Å away) moves about 0.1 Å outwards. At a charge of −1, its nearest N (at first 1.01 Å away) moves about 0.05 Å outwards.", "At a charge of +1 a carrier has a wide orbital, which in so small a cell gains up to 0.12 eV too much by exchange with itself, so it may be bound that much less.", "HSE06 often makes so wide a gap too narrow, by a few tenths of an eV or, in the widest, by over 2 eV, so levels may lie further from one edge or both than is given, and one just inside the true gap may be missed.", "The remaining notes are on the crystal's structure and ground state.", "Its volume ends 5% smaller than in the measured structure from which it began. The calculation leaves out thermal and zero-point expansion."], "on_the_method": {"known_error": "This sort of defect wasn't checked systematically, but donors' levels deeper than 0.1 eV were 0.3 eV from measured ones on average, and anion vacancies' 0.5 eV."}}, "run_times": {"this_property": ["Our DFT code, r²SCAN single point (58 atoms, 16 k-points): 22 s on 4 vCPUs (AMD EPYC).", "Our DFT code, r²SCAN single point (58 atoms, 64 k-points): 21 s on 16 vCPUs (AMD EPYC).", "Our DFT code, r²SCAN single point with band energies, 2 runs (58 atoms, 16 k-points): 21 s (bands at 23 k-points) and 37 s (bands at 47 k-points) on 16 vCPUs (AMD EPYC).", "Our DFT code, HSE06 single point with band energies (58 atoms, 36 k-points, bands at 3 k-points): 4.4 min on 32 vCPUs (Intel Xeon).", "Our DFT code, r²SCAN single point with band energies (58 atoms, 36 k-points, bands at 4 k-points): 17 s on 16 vCPUs (Intel Xeon).", "Our DFT code, r²SCAN DFPT Γ-point phonons, permittivity and Born charges with their ground state (58 atoms, 32 k-points, further k-points of its own for the field's response): 3.2 min on 16 vCPUs (Intel Xeon).", "pydefect, finite-size charge corrections, 13 runs: 2 to 3 s each on 4 vCPUs, summing to 32 s.", "Its runs, timed or not, include those on the perfect crystal, and the semilocal search for the defect's structures."]}}